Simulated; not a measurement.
{"formula": "Si2SeS3", "space_group": "Cm", "property": "point defect", "of": {"defect": "Se vacancy"}, "method": {"name": "DD-RSH-CAM supercell at one k-point, with the atoms held where r²SCAN+rVV10 left them after a search in PBEsol, and corrected for its size", "program": "VASP 6.6.1, with our DFT code for the band gap and the permittivities, and pydefect 0.10.1 for the correction", "known_error": "Seven anion vacancies' levels were 0.2 eV from measured ones on average."}, "notes": ["Charges from +2 to −2 were calculated, in a supercell of 48 atoms whose images lie 11.2 Å apart. There, at one mean-value k-point, away from Γ, VASP relaxed twelve defect structures with PBEsol, and then, with r²SCAN+rVV10, the best at each charge that the defect held. A relaxation stops, often at its first step in the second functional, once it is predicted to gain under 4 meV more in the first or 8 meV in the second, and that gain is counted. One that runs out of steps may have up to 50 meV left. The size correction (after Kumagai and Oba) uses a static permittivity of 3.7 to 8.0 by axis.", "The remaining notes are on the crystal's structure and ground state.", "The gap in r²SCAN+rVV10 is typically 20 to 30% too narrow, by our tests."], "values": {"host_band_gap_eV": 4.46, "stable_charges": [0, -1], "transition_levels": [{"charges": "0/-1", "above_valence_band_eV": 3.94, "below_conduction_band_eV": 0.52}]}, "structure": {"cell": {"a": 11.173, "b": 5.597, "c": 5.618, "beta": 119.97}, "sites": [["Si", "4b", 0, 0.2472, 0], ["Se", "2a", 0.3722, 0, 0.6461], ["S", "2a", 0.1181, 0, 0.9115], ["S", "2a", 0.6164, 0, 0.3186], ["S", "2a", 0.8865, 0, 0.1012]], "relaxed_in": "r²SCAN+rVV10", "starting_structure": "a calculated one from the Open Quantum Materials Database"}, "ground_state": {"method": "r²SCAN+rVV10", "program": "our DFT code", "energy_above_hull_meV_per_atom": 13, "magnetic_order": "none"}, "notes_on_the_results": {"notes": ["VASP then ran DD-RSH-CAM on three of the defect's structures and on the perfect cell, with the atoms held. Those are the states that were stable in r²SCAN or might become so, and the hybrid hasn't tested any other charge. The valence-band top is the perfect cell's highest level, moved by r²SCAN's step from its k-point to the true top, and the gap of 4.5 eV is DD-RSH-CAM's by our DFT code. DD-RSH-CAM's share of exact exchange falls from 100% at short range to 24% at long range, which is the inverse of the crystal's electronic permittivity, and is half way between at 0.4 Å.", "As the Fermi level rises through the gap, the defect's charge goes from 0 to −1. (0/−1) lies 3.94 eV above the valence-band top and 0.52 eV below the conduction-band bottom. No positive state was found to be stable in the gap.", "Counting from the valence-band top, the study from r²SCAN+rVV10's energies, in HSE06's gap of 3.5 eV, has (0/−1) at 3.20 eV. That puts (0/−1) 0.29 eV below HSE06's conduction-band bottom.", "At a charge of 0, its 2 nearest Si (at first 2.27 Å away) move by under 0.05 Å on average. At a charge of −1, with one unpaired electron and 58% of the atoms' spin on two Si, its 2 nearest Si (at first 2.27 Å away) move about 0.2 Å inwards."]}, "run_times": {"this_property": ["Our DFT code, r²SCAN DFPT permittivity and Born charges with their ground state (6 atoms, 4×4×4 k-mesh, further k-points of its own for the field's response): 12 s on 16 vCPUs (AMD EPYC).", "Our DFT code, RPA@r²SCAN dielectric matrix at one q-point with its ground state (6 atoms, 4 k-points, 635 empty bands, 150 eV screening cutoff): 9 s on 16 vCPUs (AMD EPYC).", "Our DFT code, DD-RSH-CAM single point (6 atoms, 4×4×4 k-mesh): 35 s on 16 vCPUs (AMD EPYC).", "Our DFT code, DD-RSH-CAM's screened stand-in single point with band energies (6 atoms, 4×4×4 k-mesh, bands at 2 k-points): 52 s on 16 vCPUs (AMD EPYC).", "Our DFT code, r²SCAN single point, 2 runs (6 atoms): 8 s (4×4×4 k-mesh) and 14 s (245 k-points) on 4 vCPUs (AMD EPYC).", "Our DFT code, r²SCAN single point with band energies, 4 runs (6 atoms): from 8 s (4×4×4 k-mesh, bands at 10 k-points) to 18 s (4×4×4 k-mesh, bands at 132 k-points) on 4 vCPUs (AMD EPYC), summing to 46 s.", "Our DFT code, HSE06 single point with band energies (6 atoms, 4×4×4 k-mesh, bands at 2 k-points): 34 s on 16 vCPUs (AMD EPYC).", "Our DFT code, r²SCAN DFPT Γ-point phonons, permittivity and Born charges with their ground state (6 atoms, 4×4×4 k-mesh, further k-points of its own for the field's response): 16 s on 16 vCPUs (AMD EPYC).", "pydefect, finite-size charge corrections, 13 runs: 2 s each on 4 vCPUs (Intel Xeon), summing to 26 s.", "Its runs, timed or not, include those on the perfect crystal, and the semilocal search for the defect's structures."]}}